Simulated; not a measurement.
{"material": "amorphous Nb₀.₅Zr₀.₅O₁.₃₇N₀.₅₉ on monolayer WSe₂", "family": "amorphous insulators on monolayer channels", "design": {"channel": "WSe2", "host": "Nb", "guest": "Zr", "share": 0.5, "nitrogen": 0.3}, "what": "one periodic stack of amorphous Nb₀.₅Zr₀.₅O₁.₃₇N₀.₅₉ and monolayer WSe₂, with two interfaces", "formula": "Nb20W12Zr20H8N24O58Se24", "method": "A stack is periodic, with one perfect trigonal prismatic sheet of 12 formula units between the two faces of a film of the insulator. The film was melted and quenched alone by the learned potential PET-MAD, with every mass set to 25 u, and four hydrogens on each face, which extra anions balance (two H₂O in an oxide). Restraints kept it within 21 Å, the anions apart, and each hydrogen on an anion near its face. That potential, with D3's dispersion, laid the sheet on the film and set the stack's height. Then r²SCAN+rVV10 relaxed its atoms for up to about eight steps at Γ, and r²SCAN at one other k-point lined up the sheet and the film's middle by the potentials at their atoms. The insulator's edges are medians over 6 cells of the glass alone, which PET-MAD quenched and r²SCAN relaxed. They are from PBE0 with 1/ε∞ of exact exchange, in one snapshot of PET-MAD's zero-point and 300 K vibrations. The sheet is cut from the 2H crystal, as r²SCAN+rVV10 relaxes that. Its edges are the free sheet's in HSE06, each moved as spin–orbit coupling moves r²SCAN's. The code is our DFT code, but for the crystal, the spin–orbit shifts and the glass's ε∞, which are VASP's.", "check_against_measurements": {"summary": "This method failed its check, against 20 barriers for holes by photoemission on MoS₂ and WS₂ of one or more layers. A change of insulator was 1.31 eV off (root mean square), where 0.5 was allowed and predicting no change gives 1.28. The values were 1.0 eV off, and the worst, one each of TiO₂ and ZnO, 2.5 eV. Three changes of channel on silica were 0.95 eV off, against 0.57. Six conduction edges by internal photoemission were from 0.4 eV too low to 1.4 eV too high. These figures are from before hydrogen was tethered to the anions in the melt. The channel's gap, which the barrier for electrons subtracts, is unchecked, as are the density, the permittivity and the bonds.", "properties": {}}, "caveats": ["The barriers rest on the dipoles of the film's faces, which the potential and the assumed amount of hydrogen set, and the standard errors leave that out. The potential feels no long-range field, and nothing keeps a film unpolarised. So a stack's barriers are for the film's middle, between faces whose own can differ by 2 eV. An insulator that is grown on a sheet may meet it quite differently, and its screening of the sheet's gap isn't included.", "A stack has a gap if r²SCAN gives it over 0.3 eV at its one k-point. The others are averaged in, and the mean is unsound if they are the majority.", "By our own rule, a cell is partly crystallised if its cations' strongest Bragg peak is over half a perfect crystal's. Glassy ones have 0.15 to 0.4 of it, and some lie between.", "The hybrid's gaps of these glasses can miss those of real films by about 2 eV either way. Silica's is 9.9 eV against a measured 8.9 (Afanas'ev and Stesmans, 2000).", "The quick quench leaves defects in some films, such as molecules of water, or silicon with under four anions."], "this_stack": {"electron_barrier_ev": 0.274, "hole_barrier_ev": 1.362, "r2scan_gap_at_one_k_point_ev": 2.072}, "mean_of_all_stacks": {"electron_barrier_ev": -0.256, "hole_barrier_ev": 1.893, "percent_with_a_gap": 100.0}, "partly_crystallised": false, "strongest_bragg_peak_of_the_cations": 0.364, "closest_pair_across_without_hydrogen": {"atoms": "Se–O", "angstrom": 2.72}, "hydrogens_on_no_anion": 0, "oxygens_with_two_or_more_hydrogens": 0, "quench_ps": 15.0, "structure_from_learned_potential": {"lattice_angstrom": [[11.424, 0.0, 0.0], [-5.712, 9.894, 0.0], [0.0, 0.0, 25.587]], "sites_fractional": [["W", 0.1539, 0.6521, 0.0654], ["Se", 0.8216, 0.3183, 0.9995], ["Se", 0.8213, 0.3185, 0.1302], ["W", 0.3208, 0.986, 0.0655], ["Se", 0.9883, 0.6526, 0.0001], ["Se", 0.9882, 0.6524, 0.1305], ["W", 0.1514, 0.1495, 0.0647], ["Se", 0.8212, 0.8183, 0.0002], ["Se", 0.8221, 0.8194, 0.1298], ["W", 0.3206, 0.4857, 0.0655], ["Se", 0.987, 0.152, 0.9997], ["Se", 0.9865, 0.1513, 0.1302], ["W", 0.488, 0.8201, 0.0647], ["Se", 0.1548, 0.4852, 0.0006], ["Se", 0.1539, 0.4854, 0.1304], ["W", 0.4882, 0.3176, 0.0659], ["Se", 0.1545, 0.9848, 0.9999], ["Se", 0.1538, 0.9852, 0.1304], ["W", 0.6557, 0.6526, 0.0655], ["Se", 0.3214, 0.3185, 0.0008], ["Se", 0.3167, 0.3151, 0.1291], ["W", 0.8214, 0.9858, 0.0649], ["Se", 0.4882, 0.6517, 0.0006], ["Se", 0.4884, 0.6544, 0.1292], ["W", 0.6543, 0.1528, 0.065], ["Se", 0.3207, 0.8193, 0.0004], ["Se", 0.3214, 0.8191, 0.1301], ["W", 0.824, 0.4853, 0.0647], ["Se", 0.4873, 0.1525, 0.0003], ["Se", 0.4878, 0.1516, 0.1308], ["W", 0.9883, 0.8188, 0.0651], ["Se", 0.6547, 0.4849, 0.0006], ["Se", 0.6594, 0.4855, 0.1295], ["W", 0.9872, 0.3183, 0.0651], ["Se", 0.6547, 0.986, 0.9999], ["Se", 0.6543, 0.9861, 0.1296], ["O", 0.8296, 0.0958, 0.4639], ["N", 0.4975, 0.5622, 0.6166], ["O", 0.6869, 0.8431, 0.2338], ["Zr", 0.4464, 0.3685, 0.3654], ["O", 0.2616, 0.8469, 0.8307], ["Nb", 0.1733, 0.6357, 0.5437], ["N", 0.2904, 0.789, 0.5814], ["Nb", 0.1002, 0.8914, 0.4436], ["O", 0.9262, 0.3286, 0.3152], ["O", 0.1325, 0.6306, 0.8973], ["O", 0.0794, 0.6995, 0.2868], ["Nb", 0.3169, 0.5419, 0.4687], ["N", 0.5159, 0.5387, 0.3086], ["O", 0.7579, 0.8121, 0.6661], ["O", 0.6009, 0.1582, 0.2737], ["Zr", 0.1087, 0.1212, 0.3383], ["Zr", 0.2733, 0.461, 0.6214], ["Nb", 0.3948, 0.3147, 0.5054], ["Zr", 0.9131, 0.6353, 0.3311], ["Nb", 0.787, 0.9921, 0.6292], ["N", 0.2501, 0.3494, 0.3375], ["O", 0.3172, 0.1548, 0.5503], ["Zr", 0.884, 0.3867, 0.6262], ["Zr", 0.8039, 0.8414, 0.291], ["O", 0.2488, 0.3251, 0.4694], ["Zr", 0.3338, 0.382, 0.2556], ["Zr", 0.7928, 0.0246, 0.3861], ["N", 0.1268, 0.4534, 0.4332], ["O", 0.9045, 0.5201, 0.4001], ["N", 0.2416, 0.511, 0.5449], ["O", 0.4527, 0.049, 0.6086], ["Nb", 0.5592, 0.7048, 0.6676], ["N", 0.3513, 0.9064, 0.7066], ["O", 0.7039, 0.2561, 0.4573], ["O", 0.8557, 0.1826, 0.6433], ["O", 0.8291, 0.7439, 0.3606], ["N", 0.4128, 0.1417, 0.7874], ["O", 0.4886, 0.4723, 0.2082], ["O", 0.699, 0.1207, 0.3723], ["O", 0.8944, 0.0346, 0.3198], ["O", 0.7033, 0.3109, 0.6638], ["O", 0.9938, 0.5681, 0.5801], ["N", 0.5896, 0.8913, 0.648], ["O", 0.4513, 0.2798, 0.6853], ["O", 0.0259, 0.9367, 0.2878], ["Nb", 0.1105, 0.0848, 0.5723], ["N", 0.0403, 0.0989, 0.5071], ["Nb", 0.1475, 0.6578, 0.8228], ["N", 0.0634, 0.6931, 0.4912], ["O", 0.1049, 0.9665, 0.7348], ["O", 0.2237, 0.6212, 0.3544], ["O", 0.7623, 0.5568, 0.5051], ["Nb", 0.3968, 0.8417, 0.6506], ["N", 0.4529, 0.6032, 0.4075], ["O", 0.0556, 0.9947, 0.4002], ["O", 0.0005, 0.7923, 0.6446], ["O", 0.3922, 0.7903, 0.2889], ["O", 0.2514, 0.5845, 0.7988], ["O", 0.944, 0.0378, 0.6857], ["O", 0.6394, 0.5183, 0.3982], ["O", 0.4107, 0.4036, 0.783], ["Nb", 0.8412, 0.9469, 0.5146], ["O", 0.942, 0.8324, 0.492], ["Zr", 0.3328, 0.9736, 0.5426], ["Nb", 0.2524, 0.8073, 0.3203], ["N", 0.6411, 0.8141, 0.3462], ["Zr", 0.9505, 0.7274, 0.5597], ["O", 0.6981, 0.7553, 0.5367], ["O", 0.7746, 0.6097, 0.6025], ["O", 0.994, 0.2893, 0.7523], ["Nb", 0.736, 0.1699, 0.5193], ["N", 0.9462, 0.51, 0.8162], ["Nb", 0.4208, 0.1045, 0.3095], ["Nb", 0.6548, 0.7028, 0.3995], ["O", 0.5728, 0.255, 0.365], ["Zr", 0.3486, 0.5287, 0.749], ["N", 0.167, 0.2438, 0.6108], ["Zr", 0.2534, 0.9385, 0.7628], ["Zr", 0.5452, 0.2478, 0.6216], ["O", 0.5372, 0.3715, 0.5632], ["O", 0.2828, 0.9597, 0.272], ["Zr", 0.0338, 0.2581, 0.4708], ["Zr", 0.7268, 0.4419, 0.4457], ["O", 0.2468, 0.3789, 0.7001], ["Nb", 0.1142, 0.6338, 0.4307], ["O", 0.7143, 0.2744, 0.5699], ["Zr", 0.6362, 0.5005, 0.2582], ["O", 0.8114, 0.6777, 0.2615], ["O", 0.7425, 0.8583, 0.4425], ["N", 0.3595, 0.6545, 0.6749], ["O", 0.8538, 0.7143, 0.7432], ["N", 0.7607, 0.4464, 0.3032], ["O", 0.6893, 0.4319, 0.7653], ["Zr", 0.4257, 0.6548, 0.3289], ["Nb", 0.7362, 0.2734, 0.3203], ["O", 0.3045, 0.1538, 0.3541], ["N", 0.2863, 0.6917, 0.4712], ["Nb", 0.8824, 0.5626, 0.7524], ["O", 0.5247, 0.0456, 0.5007], ["Zr", 0.4858, 0.1081, 0.4302], ["Zr", 0.106, 0.4025, 0.353], ["N", 0.4002, 0.9783, 0.3615], ["N", 0.2824, 0.9978, 0.4623], ["O", 0.9271, 0.3037, 0.5232], ["O", 0.0846, 0.7169, 0.7622], ["O", 0.0739, 0.4147, 0.6417], ["O", 0.2696, 0.5238, 0.2631], ["N", 0.7394, 0.0177, 0.5562], ["Zr", 0.0426, 0.244, 0.6858], ["Nb", 0.6285, 0.5806, 0.5621], ["O", 0.5471, 0.6448, 0.7367], ["Nb", 0.9456, 0.8598, 0.6952], ["N", 0.4842, 0.2928, 0.45], ["N", 0.1208, 0.7794, 0.3861], ["O", 0.1369, 0.9155, 0.5653], ["O", 0.9238, 0.5064, 0.6933], ["O", 0.1641, 0.188, 0.254], ["O", 0.4711, 0.5126, 0.5053], ["N", 0.9159, 0.9494, 0.5867], ["O", 0.0082, 0.2037, 0.3902], ["Nb", 0.4972, 0.3177, 0.7548], ["O", 0.4593, 0.3029, 0.2844], ["H", 0.1276, 0.1153, 0.229], ["H", 0.2645, 0.5844, 0.2381], ["H", 0.6234, 0.875, 0.236], ["H", 0.0813, 0.9047, 0.2718], ["H", 0.9772, 0.3475, 0.7746], ["H", 0.4288, 0.1394, 0.8267], ["H", 0.1859, 0.7039, 0.9211], ["H", 0.8867, 0.4464, 0.8446]]}, "structure_after_r2scan": {"lattice_angstrom": [[11.424, 0.0, 0.0], [-5.712, 9.894, 0.0], [0.0, 0.0, 25.587]], "sites_fractional": [["W", 0.1479, 0.6473, 0.0682], ["Se", 0.8152, 0.3128, 0.0026], ["Se", 0.8157, 0.3136, 0.1335], ["W", 0.3152, 0.9813, 0.0687], ["Se", 0.9821, 0.6474, 0.0025], ["Se", 0.9822, 0.647, 0.1339], ["W", 0.1445, 0.1441, 0.0672], ["Se", 0.8144, 0.8131, 0.0029], ["Se", 0.816, 0.8143, 0.1334], ["W", 0.3149, 0.4812, 0.0681], ["Se", 0.9796, 0.1461, 0.0022], ["Se", 0.9801, 0.1458, 0.1334], ["W", 0.4817, 0.8141, 0.068], ["Se", 0.1482, 0.4806, 0.0028], ["Se", 0.148, 0.4805, 0.1335], ["W", 0.4813, 0.3129, 0.0689], ["Se", 0.1479, 0.9787, 0.0026], ["Se", 0.1469, 0.9796, 0.1335], ["W", 0.6483, 0.6476, 0.0686], ["Se", 0.3146, 0.3132, 0.0032], ["Se", 0.3086, 0.3091, 0.1318], ["W", 0.8142, 0.9801, 0.0681], ["Se", 0.4819, 0.6471, 0.0028], ["Se", 0.4813, 0.6488, 0.1332], ["W", 0.6477, 0.1474, 0.0683], ["Se", 0.3151, 0.815, 0.0034], ["Se", 0.3151, 0.8139, 0.1337], ["W", 0.8182, 0.4807, 0.0676], ["Se", 0.4812, 0.1476, 0.0032], ["Se", 0.4816, 0.1471, 0.1344], ["W", 0.9812, 0.8125, 0.0681], ["Se", 0.6484, 0.48, 0.0036], ["Se", 0.654, 0.4809, 0.1324], ["W", 0.9816, 0.313, 0.068], ["Se", 0.6479, 0.9809, 0.0028], ["Se", 0.6478, 0.9809, 0.1334], ["O", 0.8345, 0.0968, 0.4638], ["N", 0.4991, 0.5629, 0.6174], ["O", 0.678, 0.8346, 0.2367], ["Zr", 0.4456, 0.3617, 0.3659], ["O", 0.2583, 0.8616, 0.8284], ["Nb", 0.1796, 0.6384, 0.5417], ["N", 0.2942, 0.7911, 0.5797], ["Nb", 0.1072, 0.8908, 0.4455], ["O", 0.9269, 0.3265, 0.3162], ["O", 0.1292, 0.645, 0.8961], ["O", 0.084, 0.6946, 0.2854], ["Nb", 0.3209, 0.5431, 0.4684], ["N", 0.5137, 0.536, 0.3083], ["O", 0.7553, 0.8132, 0.6607], ["O", 0.6054, 0.1593, 0.2732], ["Zr", 0.1099, 0.1134, 0.3403], ["Zr", 0.275, 0.4594, 0.6212], ["Nb", 0.3992, 0.3145, 0.5038], ["Zr", 0.9181, 0.6416, 0.3281], ["Nb", 0.7858, 0.9998, 0.6298], ["N", 0.2503, 0.3355, 0.3398], ["O", 0.3221, 0.1572, 0.5494], ["Zr", 0.8865, 0.3959, 0.6263], ["Zr", 0.8017, 0.839, 0.2924], ["O", 0.2532, 0.3265, 0.4688], ["Zr", 0.3285, 0.3723, 0.2569], ["Zr", 0.7939, 0.0253, 0.387], ["N", 0.1316, 0.4551, 0.4303], ["O", 0.9083, 0.5214, 0.3972], ["N", 0.2471, 0.5128, 0.5437], ["O", 0.4552, 0.0514, 0.6082], ["Nb", 0.5597, 0.7091, 0.6681], ["N", 0.3543, 0.9098, 0.7059], ["O", 0.7095, 0.2598, 0.4567], ["O", 0.8563, 0.1913, 0.6433], ["O", 0.8263, 0.7416, 0.3616], ["N", 0.4135, 0.1518, 0.783], ["O", 0.4799, 0.4658, 0.2089], ["O", 0.6957, 0.1168, 0.3736], ["O", 0.8966, 0.0307, 0.3205], ["O", 0.7036, 0.3145, 0.664], ["O", 0.9984, 0.568, 0.5759], ["N", 0.5924, 0.8992, 0.6493], ["O", 0.4523, 0.2901, 0.6821], ["O", 0.0269, 0.9192, 0.2941], ["Nb", 0.1148, 0.0858, 0.5732], ["N", 0.0438, 0.1015, 0.5082], ["Nb", 0.1488, 0.6727, 0.8213], ["N", 0.0644, 0.6939, 0.488], ["O", 0.1134, 0.9761, 0.7197], ["O", 0.2329, 0.6283, 0.3554], ["O", 0.7708, 0.5628, 0.5023], ["Nb", 0.3988, 0.845, 0.6497], ["N", 0.4559, 0.604, 0.4076], ["O", 0.0594, 0.9958, 0.4035], ["O", 0.9971, 0.7816, 0.637], ["O", 0.3926, 0.7818, 0.2844], ["O", 0.2532, 0.5969, 0.799], ["O", 0.9347, 0.0425, 0.6868], ["O", 0.6376, 0.5169, 0.3987], ["O", 0.4109, 0.4102, 0.7811], ["Nb", 0.8505, 0.9498, 0.515], ["O", 0.9437, 0.8362, 0.4917], ["Zr", 0.3385, 0.9765, 0.5419], ["Nb", 0.2583, 0.8045, 0.3179], ["N", 0.6434, 0.8146, 0.3485], ["Zr", 0.9446, 0.7188, 0.5563], ["O", 0.7165, 0.7569, 0.5414], ["O", 0.7707, 0.5855, 0.6012], ["O", 0.9894, 0.298, 0.7514], ["Nb", 0.7407, 0.172, 0.5191], ["N", 0.9481, 0.5285, 0.8137], ["Nb", 0.4235, 0.1007, 0.3078], ["Nb", 0.6573, 0.7025, 0.4025], ["O", 0.5765, 0.2546, 0.364], ["Zr", 0.3475, 0.5362, 0.7499], ["N", 0.1716, 0.2462, 0.6121], ["Zr", 0.2515, 0.9466, 0.7581], ["Zr", 0.5483, 0.2513, 0.6209], ["O", 0.5411, 0.3716, 0.5608], ["O", 0.2891, 0.9585, 0.2691], ["Zr", 0.0383, 0.2612, 0.4694], ["Zr", 0.733, 0.4451, 0.4439], ["O", 0.2437, 0.3868, 0.7011], ["Nb", 0.1165, 0.6341, 0.428], ["O", 0.7188, 0.2766, 0.5696], ["Zr", 0.6329, 0.4994, 0.2578], ["O", 0.8101, 0.6763, 0.2619], ["O", 0.7414, 0.8576, 0.4457], ["N", 0.3609, 0.6592, 0.6736], ["O", 0.8626, 0.7314, 0.7358], ["N", 0.7625, 0.4474, 0.302], ["O", 0.6917, 0.4473, 0.7618], ["Zr", 0.4349, 0.6591, 0.3295], ["Nb", 0.7388, 0.2762, 0.3199], ["O", 0.3086, 0.1453, 0.354], ["N", 0.2901, 0.6925, 0.47], ["Nb", 0.8834, 0.5768, 0.7491], ["O", 0.5336, 0.0474, 0.4998], ["Zr", 0.4962, 0.1071, 0.4282], ["Zr", 0.1125, 0.402, 0.3501], ["N", 0.406, 0.9723, 0.3583], ["N", 0.2918, 0.995, 0.4606], ["O", 0.9322, 0.3072, 0.5208], ["O", 0.0868, 0.7299, 0.7594], ["O", 0.0755, 0.4182, 0.6396], ["O", 0.2444, 0.4985, 0.271], ["N", 0.7474, 0.0209, 0.5559], ["Zr", 0.0401, 0.2494, 0.686], ["Nb", 0.6281, 0.578, 0.5639], ["O", 0.5477, 0.6517, 0.7367], ["Nb", 0.9489, 0.8674, 0.6838], ["N", 0.4852, 0.2889, 0.448], ["N", 0.1233, 0.7809, 0.3849], ["O", 0.1394, 0.9162, 0.5586], ["O", 0.9281, 0.5156, 0.6918], ["O", 0.1658, 0.1751, 0.2552], ["O", 0.4794, 0.5148, 0.5043], ["N", 0.9264, 0.9559, 0.5908], ["O", 0.0094, 0.2038, 0.3893], ["Nb", 0.5002, 0.3284, 0.7514], ["O", 0.4602, 0.3013, 0.2852], ["H", 0.1361, 0.1042, 0.2295], ["H", 0.228, 0.5546, 0.2472], ["H", 0.6102, 0.8613, 0.2381], ["H", 0.0837, 0.9029, 0.2706], ["H", 0.978, 0.3606, 0.7732], ["H", 0.4343, 0.1471, 0.8215], ["H", 0.184, 0.7226, 0.9178], ["H", 0.8892, 0.4639, 0.8421]]}, "definitions": "The barrier for holes is the channel's valence edge less the insulator's, and that for electrons is the insulator's conduction edge less the channel's. By our own rule, the glass's valence edge passes over one filled level for every 20 anions, which in oxides usually puts it 0.2 to 0.7 eV under the highest, and with nitrogen can put it further. Its conduction edge passes over up to as many empty levels that are spread over fewer than ten atoms.", "run_times": ["r²SCAN and HSE06 on the channel in our DFT code, 2 runs (3 to 12 atoms): 24 to 45 s each on 16 vCPUs (AMD EPYC, Intel Xeon).", "melt, quench and vibrations of the glass with PET-MAD, 6 runs (101 atoms): 1,471 to 3,587 s each on 4 vCPUs (AMD EPYC).", "r²SCAN relaxation of the glass in our DFT code, 6 runs (101 atoms): 143 to 1,300 s each on 16 vCPUs (AMD EPYC, Intel Xeon).", "levels of the glass in our DFT code, once with HSE06 and twice with dielectric-dependent PBE0, 6 runs (101 atoms): 214 to 503 s each on 16 vCPUs (AMD EPYC, Intel Xeon).", "melt and quench of the film with PET-MAD, 16 runs (130 atoms): 1,926 to 2,687 s each on 4 vCPUs (AMD EPYC).", "relaxation of the sheet on the film with PET-MAD and D3, 16 runs (166 atoms): 415 to 777 s each on 4 vCPUs (AMD EPYC).", "r²SCAN+rVV10 relaxation of the stack in our DFT code, 16 runs (166 atoms): 71 to 178 s each on 16 vCPUs (AMD EPYC, Intel Xeon)."]}